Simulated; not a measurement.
{"formula": "CaLa2B10O19", "space_group": "C2", "property": "phonon spectrum", "method": {"name": "harmonic phonons by finite displacements in r²SCAN", "program": "The DFT code for the forces and phonopy 4.13 for the interpolation, with our own scripts for the force constants and sums", "known_error": "In our tests of r²SCAN on insulators without moments, the highest optical frequency at Γ, without any longitudinal shift, was typically 1.3% from the measured one (91 crystals) and the entropy at 298 K 1.2% (62), with nine in ten within about 6 and 4%, but one soft polar mode was 30% too low."}, "notes": ["The force constants are from frozen waves at 6 distinct wavevectors, on a superlattice that is at least 12 Å across.", "The LO–TO splitting is from Born charges and ε∞ found by perturbation theory with r²SCAN.", "The optical frequencies at Γ are without the shift of the longitudinal modes.", "The sums over the modes are given whether or not the crystal survives to each temperature, and leave out anharmonicity and thermal expansion.", "An instability between the calculated wavevectors could be missed, as could a weak one to a uniform strain.", "The Debye temperature is that of a Debye spectrum with the same mean frequency, and can lie far from the usual one, which rests on the sound waves.", "The dispersion's lines are in the reciprocal axes of the conventional cell, and run from Γ up to the wave that doubles the primitive cell. A point with * is interpolated, which is least sure for the lowest branches, and can make a real mode imaginary. At ζ = 0 the longitudinal modes have their shift for that direction. Only the lowest and the highest modes are listed, and … stands for the rest.", "Wavevectors q are in the reciprocal axes of the conventional cell.", "The remaining notes are on the crystal's structure and ground state.", "The gap in r²SCAN is typically 20 to 30% too narrow, by our tests."], "structure": {"cell": {"a": 11.046, "b": 6.572, "c": 9.118, "beta": 91.44}, "sites": [["Ca", "2a", 0, -0.0035, 0], ["La", "4c", 0.1625, 0.184, 0.6417], ["B", "4c", 0.0384, 0.5083, 0.3383], ["B", "4c", 0.0663, 0.877, 0.3735], ["B", "4c", 0.1151, 0.7452, 0.7706], ["B", "4c", 0.1726, 0.1973, 0.2916], ["B", "4c", 0.2325, 0.2059, 0.0285], ["O", "2b", 0, 0.9503, 0.5], ["O", "4c", 0.0164, 0.8937, 0.7539], ["O", "4c", 0.0708, 0.3088, 0.366], ["O", "4c", 0.0728, 0.5389, 0.7231], ["O", "4c", 0.1104, 0.6629, 0.3872], ["O", "4c", 0.1451, 0.1838, 0.1354], ["O", "4c", 0.1488, 0.7398, 0.9273], ["O", "4c", 0.1772, 0.997, 0.363], ["O", "4c", 0.1943, 0.1853, 0.8886], ["O", "4c", 0.2164, 0.8092, 0.6809]], "relaxed_in": "r²SCAN", "starting_structure": "a measured one from the Crystallography Open Database"}, "values": {"has_imaginary_modes": false, "highest_frequency_cm-1": 1519, "optical_frequencies_at_gamma_cm-1": [76, 89, 119, 124, 128, 138, 139, 144, 163, 165, 166, 173, 187, 195, 199, 214, 220, 223, 236, 255, 258, 272, 300, 303, 319, 368, 374, 376, 380, 396, 397, 408, 427, 435, 448, 481, 484, 502, 522, 523, 552, 555, 580, 594, 602, 603, 618, 627, 645, 654, 663, 673, 707, 717, 719, 736, 742, 755, 758, 781, 816, 818, 829, 846, 854, 897, 906, 913, 916, 932, 932, 953, 958, 972, 973, 1005, 1026, 1058, 1071, 1098, 1102, 1116, 1116, 1126, 1146, 1252, 1265, 1352, 1363, 1383, 1406, 1424, 1449], "highest_longitudinal_frequency_at_gamma_cm-1": 1519, "frequencies_at_zone_boundary_cm-1": {"q = (0, 0, 1/2)": [36, 56, 64, 72, 110, 124, 129, 133, 142, 145, 151, 156, 167, 170, 182, 195, 199, 203, 215, 219, 229, 234, 239, 242, 292, 299, 306, 322, 371, 372, 380, 383, 395, 396, 410, 424, 435, 449, 480, 482, 510, 514, 522, 544, 560, 582, 592, 602, 603, 613, 629, 651, 659, 660, 673, 711, 712, 722, 738, 749, 756, 758, 784, 812, 821, 828, 851, 855, 904, 905, 916, 916, 933, 952, 964, 970, 973, 973, 1014, 1030, 1071, 1076, 1097, 1110, 1117, 1120, 1149, 1156, 1251, 1271, 1356, 1364, 1385, 1416, 1436, 1504], "q = (1/2, 1/2, 0)": [75, 94, 97, 100, 108, 113, 125, 132, 142, 150, 155, 167, 176, 186, 194, 208, 216, 218, 221, 235, 238, 259, 261, 285, 291, 298, 309, 322, 328, 348, 364, 379, 388, 398, 424, 434, 442, 452, 463, 479, 482, 504, 523, 533, 545, 552, 587, 596, 605, 614, 642, 651, 665, 680, 681, 694, 702, 711, 722, 742, 746, 763, 777, 796, 820, 844, 854, 882, 896, 908, 929, 935, 943, 953, 965, 977, 993, 1009, 1018, 1041, 1052, 1064, 1091, 1104, 1113, 1117, 1136, 1142, 1268, 1273, 1354, 1377, 1391, 1423, 1435, 1449], "q = (1/2, 1/2, 1/2)": [85, 94, 103, 108, 114, 117, 135, 136, 142, 146, 153, 164, 175, 195, 203, 208, 213, 219, 226, 230, 237, 249, 266, 284, 287, 301, 314, 319, 333, 350, 366, 378, 385, 398, 422, 434, 442, 452, 459, 478, 480, 507, 514, 532, 543, 553, 588, 595, 605, 616, 641, 650, 665, 675, 681, 695, 701, 714, 722, 744, 745, 762, 777, 795, 821, 844, 857, 882, 894, 909, 930, 933, 948, 953, 966, 984, 991, 1009, 1017, 1041, 1053, 1073, 1084, 1095, 1109, 1110, 1132, 1156, 1266, 1274, 1356, 1377, 1397, 1413, 1421, 1468], "q = (1, 0, 0)": [88, 91, 99, 101, 122, 126, 130, 130, 148, 152, 154, 171, 173, 184, 201, 203, 204, 214, 224, 232, 233, 260, 260, 279, 284, 313, 322, 326, 327, 335, 370, 373, 381, 389, 420, 429, 440, 447, 466, 475, 483, 484, 519, 529, 530, 576, 580, 618, 632, 640, 651, 654, 662, 665, 678, 686, 700, 707, 718, 736, 752, 759, 770, 774, 839, 844, 856, 886, 903, 925, 928, 932, 949, 949, 962, 970, 982, 1006, 1024, 1032, 1064, 1065, 1075, 1088, 1114, 1121, 1135, 1136, 1266, 1306, 1348, 1368, 1389, 1392, 1461, 1472], "q = (1, 0, 1/2)": [89, 97, 102, 106, 114, 121, 127, 136, 149, 159, 164, 167, 180, 188, 190, 203, 210, 216, 221, 224, 251, 252, 271, 277, 289, 300, 316, 330, 333, 335, 369, 374, 384, 388, 422, 430, 441, 446, 462, 476, 477, 479, 521, 522, 532, 574, 583, 618, 633, 638, 647, 652, 660, 672, 674, 688, 697, 709, 723, 730, 753, 763, 767, 773, 837, 847, 856, 887, 905, 917, 926, 939, 949, 957, 965, 970, 985, 1009, 1024, 1034, 1047, 1061, 1080, 1093, 1111, 1120, 1134, 1140, 1267, 1307, 1349, 1359, 1394, 1398, 1426, 1499]}, "dispersion_cm-1": {"(ζ, 0, 0)": {"ζ = 0": [0, 0, 0, 76, 89, 119, 128, 130, 138, 139, 147, 164, 166, 173, 173, 187, 195, "…", 1363, 1383, 1424, 1449, 1469], "ζ = 1/2*": [58, 64, 90, 96, 113, 120, 122, 131, 141, 150, 157, 160, 168, 176, 187, "…", 1366, 1386, 1403, 1459, 1470], "ζ = 1": [88, 91, 99, 101, 122, 126, 130, 130, 148, 152, 154, 171, 173, 184, 201, "…", 1368, 1389, 1392, 1461, 1472]}, "(0, ζ, 0)": {"ζ = 0": [0, 0, 0, 76, 89, 120, 124, 136, 137, 139, 144, 163, 165, 167, 183, 187, 198, "…", 1376, 1406, 1417, 1427, 1449], "ζ = 1/2*": [69, 92, 98, 104, 112, 119, 120, 136, 137, 149, 160, 173, 178, 181, 199, "…", 1377, 1404, 1408, 1437, 1448], "ζ = 1": [88, 91, 99, 101, 122, 126, 130, 130, 148, 152, 154, 171, 173, 184, 201, "…", 1368, 1389, 1392, 1461, 1472]}, "(0, 0, ζ)": {"ζ = 0": [0, 0, 0, 76, 89, 119, 124, 128, 138, 139, 144, 164, 166, 173, 186, 195, 199, "…", 1363, 1383, 1424, 1430, 1504], "ζ = 1/4*": [23, 34, 68, 72, 84, 124, 127, 131, 140, 141, 146, 162, 164, 176, 180, "…", 1363, 1384, 1419, 1434, 1504], "ζ = 1/2": [36, 56, 63, 72, 110, 124, 129, 133, 142, 145, 151, 156, 167, 170, 182, "…", 1364, 1385, 1416, 1436, 1504]}}, "density_of_states": {"bin_width_cm-1": 100, "percent_of_modes": [3, 13, 11, 9, 7, 7, 9, 8, 5, 9, 7, 4, 2, 3, 3, 0]}, "mean_frequency_cm-1": 630, "mean_frequency_by_element_cm-1": {"Ca": 222, "La": 133, "B": 885, "O": 570}, "debye_temperature_of_the_mean_frequency_K": 1209, "widest_gap_cm-1": 91, "branch_groups": [{"branches": 34, "range_cm-1": [0, 398], "kinetic_energy_percent": {"O": 64, "La": 17, "B": 10}}, {"branches": 4, "range_cm-1": [408, 452], "kinetic_energy_percent": {"O": 87, "B": 12}}, {"branches": 50, "range_cm-1": [459, 1160], "kinetic_energy_percent": {"O": 59, "B": 41}}, {"branches": 2, "range_cm-1": [1251, 1310], "kinetic_energy_percent": {"B": 71, "O": 29}}, {"branches": 6, "range_cm-1": [1347, 1519], "kinetic_energy_percent": {"B": 72, "O": 28}}], "zero_point_energy_meV_per_atom": 117.2, "vibrational_free_energy_meV_per_atom": {"50 K": 117, "100 K": 116, "200 K": 111, "298 K": 101, "600 K": 45, "1000 K": -77}, "vibrational_entropy_J_per_K_mol_atoms": {"50 K": 0.6, "100 K": 2.6, "200 K": 7.3, "298 K": 11.9, "600 K": 23.6, "1000 K": 34.7}, "isochoric_heat_capacity_J_per_K_mol_atoms": {"50 K": 1.6, "100 K": 4.5, "200 K": 9.4, "298 K": 13.3, "600 K": 20.0, "1000 K": 22.8}, "isochoric_specific_heat_at_298_K_J_per_g_K": 0.585, "mean_on_site_force_constant_N_per_m": {"Ca": 138, "La": 189, "B": 579, "O": 409}, "rms_displacement_along_one_axis_at_298_K_Å": {"Ca": 0.081, "La": 0.068, "B": 0.071, "O": 0.082}, "rms_displacement_along_one_axis_at_0_K_Å": {"Ca": 0.047, "La": 0.032, "B": 0.051, "O": 0.054}, "rms_displacement_by_axis_at_298_K_Å": {"Ca": {"a": 0.08, "b": 0.093, "c": 0.068}, "La": {"a": 0.066, "b": 0.07, "c": 0.067}, "B": {"a": 0.069, "b": 0.071, "c": 0.074}, "O": {"a": 0.077, "b": 0.085, "c": 0.084}}}, "measured": ["Measured: heat capacity 477 J/(mol K), or 14.9 J/(K·mol of atoms) (single crystal, 298 K).", "Measured: heat capacity 477 J/(mol K) (single crystal, 298 K)."], "ground_state": {"method": "r²SCAN", "program": "dft", "energy_above_hull_meV_per_atom": 0, "magnetic_order": "none"}, "notes_on_the_results": {"notes": ["The zone's boundary is listed only where a wave doubles the cell. The softest mode there has 47% of its kinetic energy on La, 39% on O and 12% on B, and moves the atoms mostly along b."]}, "run_times": {"this_property": ["r²SCAN single point (32 atoms, 32 k-points): 39 s on 4 vCPUs (AMD EPYC).", "r²SCAN single point, 435 runs: from 7 s (32 atoms, 32 k-points) to 33 s (64 atoms, 16 k-points) on 16 vCPUs (AMD EPYC), summing to 2.3 h.", "r²SCAN DFPT permittivity and Born charges with their ground state (32 atoms, 36 k-points, further k-points of its own for the field's response): 19 s on 16 vCPUs (AMD EPYC).", "phonopy, phonon spectrum and thermal properties from given force constants (32 atoms): 11 s on 4 vCPUs (AMD EPYC).", "phonopy, phonon density of states from given force constants (32 atoms): 5 s on 4 vCPUs (AMD EPYC).", "phonopy, phonon dispersion from given force constants (32 atoms): 3 s on 4 vCPUs (AMD EPYC).", "Together these used 37 vCPU-hours."]}}